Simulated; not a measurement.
{"formula": "Na6NpO6", "space_group": "R-3", "property": "band gap", "method": {"name": "HSE06, without phonons or spin–orbit coupling", "program": "dft", "known_error": "We have no test on such magnets, and in our tests on four magnetic dioxides of actinides HSE06 missed the measured gap by 0.3 eV on average."}, "notes": ["The least direct gap is taken within one spin.", "HSE06's band edges were sought on its k-mesh, at points where the ground state's bands lie at or near their edges, and where its own levels pointed to a narrower gap. So a place that symmetry doesn't fix is usually taken from those bands, and is only rough.", "Spin–orbit coupling, which is left out, splits a partly filled f shell, and may change this gap markedly.", "Coordinates of k are in the reciprocal axes of the conventional cell.", "The remaining notes are on the crystal's structure and ground state.", "A partly filled 5f shell has several states in r²SCAN, and a calculation can end in one that is up to 0.1 eV per atom above the lowest, with another gap and another ranking of the magnetic orders.", "The ground state's moments on neptunium are the spins alone, without the orbital moments that spin–orbit coupling brings. The real moments on neptunium, and their order, may be quite different, or they may vanish.", "r²SCAN puts the filled 5f levels of neptunium too high and the empty ones too low, so the real gap may be much wider than r²SCAN's, as it was by 1.5 to 2 eV in our tests of three dioxides.", "r²SCAN can choose the wrong magnetic order, or give one to a crystal that really has none."], "caution": "The crystal's structure or ground state is in some doubt; see the notes after the results.", "structure": {"cell": {"a": 9.034, "c": 7.638}, "sites": [["Na", "18f", 0.0429, 0.2606, 0.6696], ["Np", "3a", 0, 0, 0], ["O", "18f", 0.0483, 0.2078, 0.159]], "relaxed_in": "r²SCAN", "starting_structure": "a guess, made by putting other elements into another crystal's structure, and relaxing or resizing it with learned potentials"}, "values": {"band_gap_eV": 4.28, "gap_type": "between opposite spins", "valence_top_at": "zone-boundary point k = (0.5, 0.5, 0)", "conduction_bottom_at": "zone-boundary point k = (0.5, 0, 0.5)", "least_direct_gap_eV": 4.38, "least_direct_gap_at": "near k = (0.33, 0, 0.33)", "band_gap_with_spin_orbit_eV": null}, "ground_state": {"method": "r²SCAN", "program": "dft", "energy_above_hull_meV_per_atom": 0, "band_gap_eV": 2.27, "band_gap_with_spin_orbit_eV": 1.94, "magnetic_order": "ferromagnetic", "kind_of_order_is_decided_in_this_method": false}, "notes_on_the_results": {"notes": ["The valence top is in the minority spin, and the conduction bottom in the other.", "HSE06 with spin–orbit coupling isn't set up here for magnets. The change that the coupling makes in r²SCAN would leave a gap of 3.95 eV, but what it does to this partly filled shell there needn't hold in HSE06.", "The remaining notes are on the crystal's structure and ground state.", "The magnetic order is undecided, since the lowest states are too close to rank with confidence.", "The gap depends on the order: in r²SCAN and on the same k-points, another state, with opposed spins and no net moment, has a gap that is 0.05 eV wider."]}, "run_times": {"this_property": ["HSE06 single point with band energies, 2 runs (13 atoms, 54 k-points, bands at 2 k-points, spin-polarised): 80 to 98 s each on 16 vCPUs (AMD EPYC).", "PBEsol+U single point, 2 runs (13 atoms, 3×3×3 k-mesh, spin-polarised): 4 to 5 s each on 4 vCPUs (AMD EPYC).", "PBEsol+U search for the lowest filling of the orbitals (13 atoms, 3×3×3 k-mesh, spin-polarised, light settings): 79 s on 4 vCPUs (AMD EPYC).", "Together these used 53 vCPU-minutes."]}}